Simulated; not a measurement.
{"formula": "Mg2Ru2SnGe", "space_group": "P4mm", "property": "electric field gradients and quadrupole couplings", "method": {"name": "r²SCAN", "program": "dft", "known_error": "In our tests on 74 crystals, 83 quadrupole couplings of various elements lay typically 10% from the measured ones, and within 25% four times in five, though small ones can be far off."}, "notes": ["The gradients are for atoms at rest. Vzz is the tensor's principal value of largest size. A coupling is the size of eQVzz/h, for the isotope's tabulated quadrupole moment Q (Stone, IAEA, INDC(NDS)-0833, 2021). A site's number counts its element's sites in the structure's order.", "Spin–orbit coupling is left out, which can move the gradients at and beside Sn. In our tests it moved some heavy elements' by next to nothing, and Bi's in Bi₂Se₃ by over half."], "caution": "Some of these results are doubtful; see the notes after them.", "structure": {"cell": {"a": 4.257, "c": 6.173}, "sites": [["Mg", "1a", 0, 0, 0], ["Mg", "1b", 0.5, 0.5, 0.4107], ["Ru", "2c", 0.5, 0, 0.7179], ["Sn", "1a", 0, 0, 0.4603], ["Ge", "1b", 0.5, 0.5, 0.9254]], "relaxed_in": "r²SCAN", "starting_structure": "a calculated one from the Open Quantum Materials Database"}, "values": {"sites": {"Mg1": {"Vzz_1e21_V_per_m2": -1.45, "asymmetry": 0.0, "Vzz_axis": "along c (towards a neighbouring Sn)", "isotope": "25Mg", "quadrupole_coupling_size_MHz": 6.98, "highest_NQR_line_MHz": 2.09}, "Mg2": {"Vzz_1e21_V_per_m2": -0.35, "asymmetry": 0.0, "Vzz_axis": "along c (towards a neighbouring Ge)", "isotope": "25Mg", "quadrupole_coupling_size_MHz": 1.7, "highest_NQR_line_MHz": 0.509}, "Ru": {"Vzz_1e21_V_per_m2": 5.24, "asymmetry": 0.0, "isotope": "101Ru", "quadrupole_coupling_size_MHz": 58.3, "highest_NQR_line_MHz": 17.5}, "Sn": {"Vzz_1e21_V_per_m2": -8.58, "asymmetry": 0.0}, "Ge": {"Vzz_1e21_V_per_m2": 1.79, "asymmetry": 0.0, "isotope": "73Ge", "quadrupole_coupling_size_MHz": 8.5, "highest_NQR_line_MHz": 1.42}}}, "ground_state": {"method": "r²SCAN", "program": "dft", "energy_above_hull_meV_per_atom": 16, "magnetic_order": "none"}, "notes_on_the_results": {"notes": ["At Ru, Sn and Ge, a coarser mesh of k-points may change the gradient by up to a quarter, or by 0.04 × 10²¹ V/m² where it is small."]}, "run_times": {"this_property": ["r²SCAN single point with electric field gradients (6 atoms, 3,528 k-points): 17 s on 16 vCPUs (AMD EPYC).", "r²SCAN single point with electric field gradients (6 atoms, 1,694 k-points): 27 s on 4 vCPUs (AMD EPYC).", "Together these used 6.3 vCPU-minutes."]}}